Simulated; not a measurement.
{"formula": "CsGeBr3", "space_group": "Pm-3m", "property": "band gap under pressure", "method": {"name": "r²SCAN+rVV10, from cells of slightly less and more volume with the shape and atoms relaxed, at 0 K", "program": "dft", "known_error": "In our tests of r²SCAN on nine mostly stiff crystals without moments, the gap's dE/d ln V was on average 1.0 eV from the measured one and its dE/dP 7 meV per GPa, though a soft crystal's error per GPa can be many times that."}, "notes": ["The remaining notes are on the crystal's structure and ground state.", "A real form can lie above another if it is made at high pressure or temperature. DFT can also misrank two forms, as r²SCAN puts rutile above anatase, and hcp Co above bcc."], "caution": "The crystal's structure or ground state is in some doubt; see the notes after the results.", "values": {"gap_slope_with_pressure_meV_per_GPa": -190, "gap_slope_with_log_volume_eV": 5.37, "least_direct_gap_slope_with_log_volume_eV": 5.37, "hydrostatic_bulk_modulus_GPa": 28.2}, "structure": {"cell": {"a": 5.493}, "sites": [["Cs", "1a", 0, 0, 0], ["Ge", "1b", 0.5, 0.5, 0.5], ["Br", "3c", 0, 0.5, 0.5]], "relaxed_in": "r²SCAN+rVV10", "starting_structure": "a calculated one from the Materials Project"}, "ground_state": {"method": "r²SCAN+rVV10", "program": "dft", "energy_above_hull_meV_per_atom": 8, "band_gap_eV": 0.55, "magnetic_order": "none"}, "notes_on_the_results": {"notes": ["With 2% less and more volume (steps of 0.02 in ln V), and the shape and atoms relaxed, the pressure changes by +0.59 and −0.54 GPa, which is a bulk modulus of 28.2 GPa.", "The r²SCAN+rVV10 gap changes by −109 meV when squeezed and by +105 meV when stretched, so dE/d ln V is 5.37 eV and dE/dP is −190.2 meV per GPa.", "The gap stays direct, so the least direct gap has nearly the same slope.", "The remaining notes are on the crystal's structure and ground state.", "The crystal lies 8 meV per atom above another structure of this formula, one from the Materials Project in space group R3m.", "At its size, the gap in r²SCAN+rVV10 is typically 20 to 40% too narrow, by our tests, and can be under half the real one."]}, "run_times": {"this_property": ["r²SCAN+rVV10 relaxation in a fixed cell, 3 runs (5 atoms, 256 k-points, 1 step): 6 s each on 4 vCPUs (AMD EPYC), summing to 18 s.", "r²SCAN+rVV10 single point with band energies, 3 runs (5 atoms, 128 k-points, bands at 18 k-points): 5 to 6 s each on 4 vCPUs (AMD EPYC), summing to 16 s.", "Together these used 2.3 vCPU-minutes."]}}